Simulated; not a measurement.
{"formula": "La3Cu4Zn7", "space_group": "C2/m", "property": "orbital make-up of the electronic states", "method": {"name": "r²SCAN, with Löwdin's projections of the states", "program": "our DFT code", "known_error": "In our tests on 61 crystals, our DFT code and VASP agreed within 0.05 eV on a centre and 1 point on a share nine times in ten, but another choice of orbitals often changes a share by 10 to 60% of itself, and typically moves a centre by 0.1 eV, or by 0.3 for an early metal's d and 0.7 for a metal's p."}, "notes": ["Our DFT code projects the states on free atoms' orbitals, made orthogonal by Löwdin's method, and our own script averages over energy, so counts and shares are approximate.", "A shell's centre is the mean energy of the middle 80% of its filled states, over all its element's atoms, and its marks are the means around their 10% and 90% points. Its count includes its share of the bonds, so a formally empty shell has one too.", "In our tests against measurement (in arXiv:1505.05245 and arXiv:2007.11150), r²SCAN put the d states of Zn and Cd 1.6 to 3.2 eV too high.", "Energies are from the Fermi level, and states are counted down to −12 eV, or −17 for La 5d and Zn 3d. A shell may have gaps between its marks, so its centre is a mean and needn't be a level. Weight in a distant band can pull a mark far out, and the centre too.", "Densities of states are of both spins, and are converged to about 5%, except beside narrow peaks and in dips. Those at the Fermi level are averaged over about 0.1 eV, so beside a steep edge they take in its tail.", "The d shell of La is wide enough to take in part of the neighbours' states, so its weight in the filled states and at the Fermi level can be too high.", "The f shell of La is empty in the free atom, so its count is mixed in from other states, and its weight in the filled states and at the Fermi level depends much on the projection."], "caution": "Some of these results are doubtful; see the notes after them.", "values": {"filled_shells": {"La 5d": {"electrons_per_atom": 2.9, "centre_eV": -2.28, "lower_mark_eV": -5.9, "upper_mark_eV": -0.3}, "La 4f": {"electrons_per_atom": 0.2, "centre_eV": -1.55, "lower_mark_eV": -4.7, "upper_mark_eV": -0.2}, "Cu 3d": {"electrons_per_atom": 9.7, "centre_eV": -3.14, "lower_mark_eV": -3.7, "upper_mark_eV": -2.6}, "Zn 3d": {"electrons_per_atom": 10.0, "centre_eV": -7.38, "lower_mark_eV": -7.7, "upper_mark_eV": -7.0}}, "states_at_the_fermi_level_per_eV_per_atom": 0.49, "mean_states_per_eV_per_atom_in_ranges_from_the_fermi_level": {"−1.5 to 0 eV": 0.45, "−0.3 to 0 eV": 0.55, "0 to 0.3 eV": 0.49, "0 to 1.5 eV": 0.5}, "shares_at_the_fermi_level_percent": {"La 5d": 47, "Cu 3d": 5, "La 4f": 5, "Zn 3d": 1, "the rest": 43}, "states_at_the_fermi_level_per_eV_per_atom_of_its_element": {"La 5d": 1.08, "La 4f": 0.11, "Cu 3d": 0.085, "Zn 3d": 0.008}}, "structure": {"cell": {"a": 15.668, "b": 4.372, "c": 8.911, "beta": 122.94}, "sites": [["La", "2a", 0, 0, 0], ["La", "4i", 0.2989, 0, 0.2985], ["Cu", "4i", 0.125, 0, 0.8381], ["Cu", "4i", 0.3391, 0, 0.6996], ["Zn", "2c", 0, 0, 0.5], ["Zn", "4i", 0.137, 0, 0.4183], ["Zn", "4i", 0.3339, 0, 0.9837], ["Zn", "4i", 0.499, 0, 0.6976]], "relaxed_in": "r²SCAN", "starting_structure": "a calculated one from the Alexandria database"}, "ground_state": {"method": "r²SCAN", "program": "our DFT code", "energy_above_hull_meV_per_atom": 42, "magnetic_order": "none"}, "notes_on_the_results": {"notes": ["Within 1.5 eV of the Fermi level the density of states, per eV and atom and averaged over about 0.1 eV, is highest (0.61) at −0.30 eV. Within 1.5 eV of the Fermi level it is lowest (0.31) at −1.40 eV.", "The rest of the states lies in shells that aren't named, such as most elements' outer s, or in no orbital, as between the atoms. At the Fermi level it is so large that the named shells are a poor description. Most metals' empty p shells aren't projected on, so their neighbours' counts and shares take in part of that weight."]}, "run_times": {"this_property": ["Our DFT code, r²SCAN single point with density of states (14 atoms, 9×9×9 k-mesh, 17×17×17 k-mesh for the density of states): 7.8 min on 16 vCPUs (Intel Xeon)."]}}